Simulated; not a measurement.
{"formula": "Pr2RhNpO8", "space_group": "P-1", "property": "band gap", "method": {"name": "HSE06, without phonons or spin–orbit coupling", "program": "our DFT code", "known_error": "We have no test on such magnets, and in our tests on four magnetic dioxides of actinides HSE06 missed the measured gap by 0.3 eV on average."}, "notes": ["The least direct gap is taken within one spin.", "Real 4f levels can lie within the gap, and absorb light below it.", "HSE06 with spin–orbit coupling isn't set up here for magnets.", "Spin–orbit coupling, which is left out, splits a partly filled f shell, and may change this gap markedly.", "Coordinates of k are in the reciprocal axes of the conventional cell.", "The remaining notes are on the crystal's structure and ground state.", "Pr is calculated as trivalent, with its 4f electrons held in the core, so their moment and levels are left out. Its PAW file is pslibrary's, regenerated with an added f projector that was set by agreement with VASP.", "Pr's filled 4f level can really lie above the anions' bands, and narrow the gap greatly. Pr₂O₃'s measured optical gap is 3.9 eV (quoted by Boust et al., arXiv:2110.00400), while in our test HSE06 gave 5.3 with Pr's 4f shell frozen.", "A partly filled 5f shell has several states in r²SCAN, and a calculation can end in one that is up to 0.1 eV per atom above the lowest, with another gap and another ranking of the magnetic orders.", "The ground state's moments on neptunium are the spins alone, without the orbital moments that spin–orbit coupling brings. The real moments on neptunium, and their order, may be quite different, or they may vanish.", "r²SCAN puts the filled 5f levels of neptunium too high and the empty ones too low, so the real gap may be much wider than r²SCAN's, as it was by 1.5 to 2 eV in our tests of three dioxides.", "r²SCAN can choose the wrong magnetic order, or give one to a crystal that really has none."], "caution": "Some of these results are doubtful; see the notes after them.", "structure": {"cell": {"a": 5.206, "b": 6.049, "c": 6.246, "alpha": 74.87, "beta": 75.25, "gamma": 70.91}, "sites": [["Pr", "2i", 0.389, 0.3473, 0.8283], ["Rh", "1a", 0, 0, 0], ["Np", "1b", 0, 0, 0.5], ["O", "2i", 0.209, 0.6607, 0.0346], ["O", "2i", 0.224, 0.0797, 0.694], ["O", "2i", 0.248, 0.6765, 0.5219], ["O", "2i", 0.2512, 0.0638, 0.1662]], "relaxed_in": "r²SCAN", "starting_structure": "a calculated one from the Alexandria database"}, "values": {"band_gap_eV": 1.63, "gap_type": "indirect", "valence_top_at": "zone-boundary point k = (0, 0.5, 0)", "conduction_bottom_at": "zone-boundary point k = (0, 0.5, 0.5)", "least_direct_gap_eV": 1.69, "least_direct_gap_at": "zone-boundary point k = (0, 0.5, 0.5)", "band_gap_with_spin_orbit_eV": null}, "ground_state": {"method": "r²SCAN", "program": "our DFT code", "energy_above_hull_meV_per_atom": 4, "band_gap_eV": 0.3, "magnetic_order_without_4f_moments": "ferrimagnetic"}, "repeats": [{"of": "relaxation and ground state", "report": ["Where the record gives no value, any figure that this repeat has for it isn't a value either.", "VASP relaxed Pr₂RhNpO₈ again in r²SCAN, from our DFT code's structure but with its own starting spins, with VASP's own PAW files and energies of the elements. Our DFT code's values are in brackets.", "It has space group P-1, with a = 5.200 Å (5.206 Å), b = 6.040 Å (6.049 Å), c = 6.241 Å (6.246 Å), α = 74.86° (74.87°), β = 75.23° (75.25°), γ = 70.98° (70.91°), and no atom shifted by more than 0.006 Å within the cell.", "Formation energy: −2.822 eV per atom (−2.788).", "Volume: 14.64 Å³ per atom (14.69).", "Net moment: 0.00 μB per formula unit (0.00).", "Largest site moment: 1.01 μB (1.01).", "In r²SCAN the two codes' formation energies differed by 0.02 to 0.12 eV per atom in over a third of the compounds of Ce and U to Cm that were tested. The cause may lie in their PAW files, or in f electrons that settle in different orbitals, which neither code searches for.", "Magnetism: ferrimagnetic, with no net moment. Spins are opposed in all of the Np–Rh pairs at 3.12 Å. The moments within atomic spheres, whose radii are about 0.4 of each atom's shortest bond and so grow with it, are Rh 0.51, Np −1.01, O1 0.13, O2 0.09, O3 0.06, O4 0.03 μB. Pr's 4f moment is left out, since its 4f electrons are held in the core.", "This is the lowest state found from 13 collinear starts. On the structure relaxed from parallel spins, rougher runs with fewer k-points give the states these energies in meV per Rh or Np atom, by the share of pairs that are opposed: all of Np–Rh at 3.12 Å, none of Rh–Rh at 5.20 Å and none of Np–Rh at 6.03 Å, −8.2; all of Np–Rh at 3.12 Å, all of Rh–Rh at 5.20 Å and none of Np–Rh at 6.03 Å, −7.2; this order (all of Np–Rh at 3.12 Å, none of Rh–Rh at 5.20 Å and all of Np–Rh at 6.03 Å), −6.9; parallel, 0. With the full k-points, and relaxed only where that promised a gain, this state lies 7.0 meV per Rh or Np atom below parallel spins. Relaxing this order promised next to no gain, so its structure is the one to which the parallel start relaxed. The order that is lowest in the list ends 0.4 meV per Rh or Np atom above this one. The list leaves out further states, from −6.2 up.", "VASP gave no result for the bands, so that hasn't been repeated.", "VASP holds the 4f electrons of Pr in the core too. The f projector that our DFT code uses there was set by agreement with VASP, so this repeat isn't wholly independent."], "run_times": {"this_calculation": ["The learned potential PET-OMat, finite-difference Hessian to precondition DFT's relaxation, 3 runs (12 atoms): 7 to 10 s each on 4 vCPUs (Intel Xeon), summing to 25 s."]}}], "notes_on_the_results": {"notes": ["Both edges belong to the spin of the negative moments.", "HSE06 can hold up moments and open a false gap in a compound of a 4d or 5d metal that is really a metal, as many ruthenates and molybdates are.", "The remaining notes are on the crystal's structure and ground state.", "The ground state leaves out spin–orbit coupling, which is strong on Rh, and can change or remove the moments, and with them the order and any gap."]}, "run_times": {"this_property": ["Our DFT code, HSE06 single point with band energies, 2 runs (12 atoms, 48 k-points, bands at 5 k-points, spin-polarised): 3.0 to 3.5 min each on 16 vCPUs (Intel Xeon).", "Our DFT code, PBEsol+U single point, 3 runs (12 atoms, 18 k-points, spin-polarised): 13 to 67 s each on 4 vCPUs (Intel Xeon), summing to 2.0 min.", "Our DFT code, PBEsol+U search for the lowest filling of the orbitals (12 atoms, 18 k-points, spin-polarised, light settings): 75 s on 4 vCPUs (Intel Xeon).", "Together these used 2.0 vCPU-hours."]}}